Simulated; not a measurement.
{"formula": "C9H12ClN3O4", "space_group": "P-1", "property": "band gap", "method": {"name": "HSE06, without phonons or spin–orbit coupling, but for the values that name the coupling", "program": "dft", "known_error": ""}, "notes": ["HSE06's band edges were sought on its k-mesh, at points where the ground state's bands lie at or near their edges, and where its own levels pointed to a narrower gap. So a place that symmetry doesn't fix is usually taken from those bands, and is only rough.", "Coordinates of k are in the reciprocal axes of the conventional cell."], "structure": {"cell": {"a": 5.803, "b": 7.883, "c": 11.76, "alpha": 105.04, "beta": 93.02, "gamma": 90.27}, "sites": [["C", "2i", 0.0343, 0.2856, 0.3786], ["C", "2i", 0.0374, 0.2543, 0.6123], ["C", "2i", 0.0552, 0.2373, 0.7353], ["C", "2i", 0.094, 0.9063, 0.1201], ["C", "2i", 0.1451, 0.7998, 0.5824], ["C", "2i", 0.1454, 0.8153, 0.4675], ["C", "2i", 0.2177, 0.3525, 0.4555], ["C", "2i", 0.2229, 0.3378, 0.5722], ["C", "2i", 0.2945, 0.8421, 0.0434], ["H", "2i", 0.0309, 0.2981, 0.2891], ["H", "2i", 0.07, 0.1436, 0.9265], ["H", "2i", 0.0971, 0.0499, 0.1403], ["H", "2i", 0.1123, 0.6325, 0.9265], ["H", "2i", 0.2449, 0.9084, 0.2862], ["H", "2i", 0.2625, 0.5716, 0.0338], ["H", "2i", 0.2901, 0.8834, 0.4442], ["H", "2i", 0.3062, 0.9173, 0.9782], ["H", "2i", 0.3591, 0.4186, 0.4269], ["H", "2i", 0.4042, 0.6197, 0.9244], ["H", "2i", 0.3786, 0.3814, 0.7208], ["H", "2i", 0.4575, 0.857, 0.0958], ["O", "2i", 0.2251, 0.3036, 0.8027], ["O", "2i", 0.3342, 0.8621, 0.7659], ["O", "2i", 0.4053, 0.4041, 0.642], ["O", "2i", 0.472, 0.9737, 0.6329], ["N", "2i", 0.1087, 0.8556, 0.2304], ["N", "2i", 0.2661, 0.6545, 0.9776], ["N", "2i", 0.3281, 0.8821, 0.6656], ["Cl", "2i", 0.2488, 0.3887, 0.1343]], "relaxed_in": "r²SCAN+rVV10", "starting_structure": "a measured one from the Crystallography Open Database"}, "values": {"band_gap_eV": 3.24, "gap_type": "indirect", "valence_top_at": "near k = (0, 0.33, −0.33)", "conduction_bottom_at": "zone-boundary point k = (0.5, 0.5, −0.5)", "least_direct_gap_eV": 3.39, "least_direct_gap_at": "zone-boundary point k = (0.5, 0.5, −0.5)", "band_gap_with_spin_orbit_eV": 3.24}, "ground_state": {"method": "r²SCAN+rVV10", "program": "dft", "energy_above_hull_meV_per_atom": 275, "band_gap_eV": 2.43, "magnetic_order": "none"}, "notes_on_the_results": {"notes": ["Spin–orbit coupling doesn't change the gap in r²SCAN on this structure, and so is taken not to change HSE06's."]}, "run_times": {"this_property": ["HSE06 single point with band energies (58 atoms, 24 k-points, bands at 5 k-points): 43 s on 32 vCPUs (Intel Xeon).", "r²SCAN single point, 2 runs (58 atoms): 15 s (24 k-points) and 23 s (90 k-points) on 16 vCPUs (Intel Xeon).", "r²SCAN single point with band energies, 3 runs (58 atoms, 24 k-points): from 11 s (bands at 30 k-points) to 52 s (bands at 104 k-points) on 16 vCPUs, summing to 87 s.", "r²SCAN+SOC single point with band energies (58 atoms, 24 k-points, with a search for the band edges over many further k-points): 24 s on 16 vCPUs (AMD EPYC).", "Together these used 63 vCPU-minutes.", "Of these, the runs added for a study of the band edges with spin–orbit coupling (methods run: r²SCAN, r²SCAN+SOC) used 40 vCPU-minutes.", "A calculation may also rest on runs that weren't added for it."]}}